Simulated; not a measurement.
{"formula": "La3Ni2Sn7", "space_group": "Cmmm", "property": "relaxed structure and formation energy", "method": {"name": "r²SCAN", "program": "dft", "known_error": "On alloys and other crystals with few anions or none in our tests, it missed measured formation enthalpies by 0.05 eV per atom and volumes by 1.5% on average. Its competing phases and elements may have used any of our builds. Put on one zero, their energies agreed within 0.13 meV per atom in nine of ten, but about one magnetic run in fifty ended in another state."}, "notes": ["A learned potential took the relaxation's first steps, and DFT finished it. No distortion of lower symmetry was looked for, except any that an order of spins or orbitals brings, so the crystal may be unstable against one.", "The values with spin–orbit coupling rest on a further run, with no atom moved. All the others leave it out.", "The hull is built from a list of measured and predicted phases of these elements, in the same method. Most of those were relaxed by a learned potential and then loosely by DFT, which in a few left the potential's cell as it was.", "In our tests the cohesive energies of 22 transition metals missed by 0.4 eV per atom on average, and a compound carries its elements' errors in proportion.", "The states at the Fermi level are averaged over about 0.1 eV.", "A label such as La1 counts that element's sites, in the structure's order.", "The formation energy is relative to double hcp La, ferromagnetic fcc Ni and grey Sn.", "r²SCAN puts grey tin, the reference for Sn, about 0.1 eV per atom too far below white tin, the metal (against the real difference in Mehl et al., arXiv:2010.07168). So a metal's formation energy can be about 0.1 eV too high for each Sn atom, as our fit to measured intermetallics also finds, with a wide scatter. That changes its energy above the hull only where elemental Sn is a competing phase."], "structure": {"cell": {"a": 4.576, "b": 28.696, "c": 4.56}, "sites": [["La", "2a", 0, 0, 0], ["La", "4i", 0, 0.1801, 0], ["Ni", "4j", 0, 0.3657, 0.5], ["Sn", "2c", 0.5, 0, 0.5], ["Sn", "4i", 0, 0.4098, 0], ["Sn", "4j", 0, 0.0908, 0.5], ["Sn", "4j", 0, 0.2797, 0.5]], "relaxed_in": "r²SCAN", "before_relaxation": {"source": "a calculated one from the Alexandria database", "space_group": "Cmmm", "cell": {"a": 4.604, "b": 28.826, "c": 4.565}, "sites": [["La", "2a", 0, 0, 0], ["La", "4i", 0, 0.1798, 0], ["Ni", "4j", 0, 0.3658, 0.5], ["Sn", "2c", 0.5, 0, 0.5], ["Sn", "4i", 0, 0.4102, 0], ["Sn", "4j", 0, 0.0902, 0.5], ["Sn", "4j", 0, 0.2797, 0.5]]}}, "values": {"formation_energy_eV_per_atom": -0.61, "energy_above_hull_meV_per_atom": 54, "cohesive_energy_eV_per_atom": 4.27, "band_gap_eV": 0.0, "states_at_fermi_level_per_eV_per_atom": 0.36, "unenhanced_sommerfeld_coefficient_mJ_per_K2_per_mol_of_atoms": 0.86, "density_g_per_cm3": 7.57, "volume_Å3_per_atom": 24.95, "magnetic_order": "none", "formation_energy_with_spin_orbit_eV_per_atom": -0.611, "band_gap_with_spin_orbit_eV": 0.0, "states_at_fermi_level_with_spin_orbit_per_eV_per_atom": 0.37, "dimensions_of_bonding": 3, "is_polar": false, "nearest_neighbours_Å": {"Ni–Sn": 2.47, "La–Sn": 3.23}, "neighbours": {"La1": "12 Sn (4 at 3.23 and 8 at 3.46 Å) [cuboctahedron]", "La2": "10 Sn (6 at 3.43, 2 at 3.45 and 2 at 3.66 Å) and 4 Ni at 3.49 Å", "Ni": "5 Sn (1 at 2.47 and 4 at 2.61 Å) and 4 La at 3.49 Å", "Sn1": "4 La at 3.23 Å and 8 Sn (4 at 3.45 and 4 at 3.47 Å)", "Sn2 and Sn3": "2 Ni at 2.61 Å (122 to 123° apart), 6 Sn at 3.23 to 3.47 Å and 4 La at 3.43 to 3.46 Å [distorted cuboctahedron]", "Sn4": "1 Ni at 2.47 Å, 2 Sn at 2.86 Å and 6 La (4 at 3.43 and 2 at 3.66 Å)"}, "lowest_mixture_of_other_formulas": [{"formula": "La2NiSn4", "space_group": "Amm2", "share_of_atoms": 0.583, "formation_energy_eV_per_atom": -0.716, "structure_is_from": "the Materials Project"}, {"formula": "LaNiSn3", "space_group": "Cmmm", "share_of_atoms": 0.417, "formation_energy_eV_per_atom": -0.586, "structure_is_from": "OQMD"}], "energy_above_that_mixture_meV_per_atom": 52}, "notes_on_the_results": {"notes": ["The crystal lies 54 meV per atom above another structure of this formula, one from the Materials Project in space group Cmmm too but with its atoms arranged differently. That structure has a formation energy of −0.664 eV per atom and 24.8 Å³ per atom, and is listed with 12 atoms in its primitive cell. On its own mesh of k-points, that structure's gap is zero in r²SCAN.", "No lower state came from starting with parallel or opposed spins."]}, "run_times": {"relaxation_and_ground_state": ["The learned potential PET-OMat, first guess at the structure, which DFT may not use (12 atoms): 11 s on 4 vCPUs (Intel Xeon).", "r²SCAN single point, 10 runs (12 atoms): from 14 s (112 k-points, light settings) to 52 s (112 k-points, spin-polarised, light settings) on 4 vCPUs (Intel Xeon), summing to 5.0 min.", "r²SCAN single point, 5 runs (24 atoms, spin-polarised, light settings): from 12 s (60 k-points) to 38 s (98 k-points) on 16 vCPUs, summing to 2.1 min.", "r²SCAN relaxation (12 atoms, 128 k-points, 5 steps): 15 s on 16 vCPUs (Intel Xeon).", "r²SCAN single point with band energies (12 atoms, 144 k-points, bands at 166 k-points): 11 s on 16 vCPUs (AMD EPYC).", "r²SCAN single point with density of states (12 atoms, 77 k-points, 616-point k-mesh for the density of states): 10 s on 16 vCPUs (AMD EPYC).", "r²SCAN+SOC single point with density of states (12 atoms, 77 k-points, 616-point k-mesh for the density of states): 30 s on 16 vCPUs (AMD EPYC).", "Together these used 72 vCPU-minutes."]}}